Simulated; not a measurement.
{"formula": "Bi2ZnPdO6", "space_group": "R3", "property": "Pockels effect", "method": {"name": "r²SCAN perturbation theory for χ⁽²⁾, the Raman tensors, the Born charges and the vibrations at Γ, in a clamped cell at 0 K and at low optical frequency", "program": "The DFT code, with our own scripts for combining those by Veithen, Gonze and Ghosez's formula", "known_error": "In our tests on three crystals whose gaps in r²SCAN are under 1.5 eV, CdSe's r was 0.9 times the measured one, GaAs's 1.4 times, and CuCl's had the wrong sign."}, "notes": ["r is in Voigt's notation, with x along a and z along c. Symmetry gives the entries that aren't listed, and all change sign in the inverted crystal.", "Each largest value is over all polarisations of the light and directions of the field. The field's sense, which isn't given, is the one that makes r positive, and its parts' signs follow that.", "A field E changes the refractive index n by −n³rE/2.", "r²SCAN can make the gap of an oxide of Zn far too narrow and the electrons' response too large, as in our tests it made ZnO's d₃₃ three times what Zu et al. (arXiv:2304.14532) measured.", "Where a cation has a lone pair, as Pb, Bi and Sn can, r²SCAN can greatly overstate the polar distortion, as it did in PbTiO₃ and Sn₂P₂S₆.", "The tests that give the known error had no compound of Bi.", "The values leave out spin–orbit coupling.", "The remaining notes are on the crystal's structure and ground state.", "The gap of an oxide of Zn, Cd, In or tetravalent Sn in r²SCAN is often half the real one."], "values": {"largest_r_pm_per_V": 9.53, "largest_n3r_pm_per_V": 235, "largest_n3r_over_the_permittivity_along_the_field_pm_per_V": 7.35, "of_the_largest_r": {"light_polarised": "at θ = 56° from z and φ = 47° from x", "field": "at θ = 54° from z and φ = 76° from x", "electrons_part_pm_per_V": 0.95, "ions_part_pm_per_V": 8.58, "clamped_permittivity_along_the_field": 36.0, "vibrations_that_give_most": [{"frequency_cm-1": 81, "part_pm_per_V": 4.51, "kinetic_energy": "81% on Bi and 10% on O"}, {"frequency_cm-1": 191, "part_pm_per_V": 1.51, "kinetic_energy": "54% on Zn, 19% on O, 14% on Pd and 13% on Bi"}, {"frequency_cm-1": 147, "part_pm_per_V": 1.24, "kinetic_energy": "35% on Bi, 28% on Zn, 19% on Pd and 18% on O"}]}, "of_the_largest_n3r_over_the_permittivity": {"light_polarised": "at θ = 62° from z and φ = 47° from x", "field": "at θ = 28° from z and φ = 76° from x", "refractive_index": 2.92, "r_pm_per_V": 8.53, "electrons_part_pm_per_V": 0.79, "ions_part_pm_per_V": 7.75, "clamped_permittivity_along_the_field": 28.9, "vibrations_that_give_most": [{"frequency_cm-1": 81, "part_pm_per_V": 2.55, "kinetic_energy": "81% on Bi and 10% on O"}, {"frequency_cm-1": 191, "part_pm_per_V": 2.28, "kinetic_energy": "54% on Zn, 19% on O, 14% on Pd and 13% on Bi"}]}, "r_pm_per_V": {"r13": 5.82, "r33": 5.33, "r51": 4.7, "r11": -3.85, "r41": -2.58, "r22": -0.7}, "electrons_parts_pm_per_V": {"r13": 0.11, "r33": 1.87, "r51": 0.12, "r11": -0.46, "r41": 0.0, "r22": -2.26}, "ions_parts_pm_per_V": {"r13": 5.71, "r33": 3.46, "r51": 4.58, "r11": -3.39, "r41": -2.58, "r22": 1.56}, "refractive_indices_for_light_polarised": {"across c": 2.95, "along c": 2.82}}, "structure": {"cell": {"a": 5.636, "c": 13.799}, "sites": [["Bi", "3a", 0, 0, 0], ["Bi", "3a", 0, 0, 0.4944], ["Zn", "3a", 0, 0, 0.226], ["Pd", "3a", 0, 0, 0.7133], ["O", "9b", 0.0989, 0.3493, 0.7865], ["O", "9b", 0.103, 0.7406, 0.2877]], "relaxed_in": "r²SCAN", "starting_structure": "a calculated one from the Alexandria database"}, "ground_state": {"method": "r²SCAN", "program": "dft", "energy_above_hull_meV_per_atom": 40, "magnetic_order": "none"}, "notes_on_the_results": {"notes": ["The electrons' response keeps r²SCAN's own gap, which is about 0.9 eV on its k-mesh, though a mesh can miss the band edges. The cell is clamped, as above its acoustic resonances, so the part that a piezoelectric strain adds is left out.", "The product n³r is largest for about the same light and field as r."]}, "run_times": {"this_property": ["r²SCAN DFPT Raman tensors and χ⁽²⁾ with their ground state (10 atoms, 4×4×4 k-mesh, 7×7×7 k-mesh for the density and further k-points of its own for the field's response): 3.9 min on 16 vCPUs (Intel Xeon).", "r²SCAN DFPT Γ-point phonons, permittivity and Born charges with their ground state (10 atoms, 6×6×6 k-mesh, further k-points of its own for the field's response): 62 s on 16 vCPUs (Intel Xeon).", "Together these used 79 vCPU-minutes."]}}